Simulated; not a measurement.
{"formula": "YMg5Au2", "space_group": "Immm", "property": "optical response and colour of a metal", "method": {"name": "r²SCAN", "program": "dft", "known_error": "In our tests on 21 metals, its reflectance near 633 nm missed the measured one by 4 percentage points in the median, but by 19 to 28 in copper, TiN and AuAl₂, and in an earlier test by 38 in VN."}, "notes": ["The spectrum is that of independent particles, without local fields or spin–orbit coupling. The free electrons' damping isn't calculated, but taken as 0.1 eV. The transitions between bands are smeared by 0.1 eV, and their lifetimes, which would smooth peaks and dips, are left out.", "A reflectance is a flat surface's at normal incidence, and the colour is that of its mirror reflection in daylight. They and ε are means over polarisations. The film is free-standing and has that mean ε, and the sunlight is AM1.5G. The sphere is far smaller than the wavelength, and a value for a range is a mean over photon energy.", "r²SCAN puts the filled d bands of Au too high, so any transitions from them begin too low, in a true metal by some tenths of an eV.", "The lowest plasmon is taken as the first energy at which ε₁ rises through zero with an ε₂ under 2, or under 5 if that zero is sharp. The strongest peak of energy loss can lie far higher. Over 8 eV ε₁ often grazes zero, so the plasmon can be many eV wide, and another zero could have counted. Its energy hasn't been tested against measurement."], "structure": {"cell": {"a": 3.93, "b": 8.482, "c": 10.432}, "sites": [["Y", "2a", 0, 0, 0], ["Mg", "2d", 0.5, 0, 0.5], ["Mg", "8l", 0, 0.1898, 0.3461], ["Au", "4j", 0.5, 0, 0.2264]], "relaxed_in": "r²SCAN", "starting_structure": "a guess, made by putting other elements into a known structure and scaling its cell"}, "values": {"unscreened_plasma_energy_of_free_electrons_eV": 5.7, "least_unscreened_plasma_energy_over_polarisations_eV": 5.56, "polarisation_of_plasmon_and_onset": "none, as they are those of the mean ε", "lowest_plasmon_eV": 10.32, "interband_onset_eV": null, "reflectance_percent": {"450 nm": 67, "550 nm": 70, "633 nm": 72, "650 nm": 72}, "permittivity_at_633_nm": {"ε1": -15, "ε2": 17}, "interband_ε2": {"0.5 eV": 50, "0.75 eV": 57, "1 eV": 34, "1.25 eV": 27, "1.5 eV": 19, "2 eV": 15, "3 eV": 6.9, "5 eV": 2.6}, "plasmonic_quality_−ε1/ε2_at_633_nm": 0.92, "colour_CIELAB": {"L*": 87, "a*": 0, "b*": 2, "C*": 2}, "sunlight_absorbed_by_an_opaque_piece_percent": 27, "daylight_through_a_10_nm_film_percent": 28, "width_of_hyperbolic_range_eV": 0.0, "absorption_of_a_small_sphere_in_water_um2_per_um3": {"400 to 700 nm": 19, "700 to 1350 nm": 4.1}, "mean_interband_ε2_from_800_to_2500_nm": 37}, "ground_state": {"method": "r²SCAN", "program": "dft", "energy_above_hull_meV_per_atom": 36, "magnetic_order": "none"}, "notes_on_the_results": {"notes": ["The free electrons' plasma energy is 5.70 eV (5.9 along a, 5.6 along b and 5.6 along c). With the transitions between bands, the lowest plasmon lies at 10.32 eV, where the mean ε₁ rises through zero and ε₂, with the free electrons' part, is 0.77.", "The mean ε₂ of the transitions between bands is already over 1 at 0.3 eV, the lowest energy that is looked at, so no onset is given. A clear window, in which it stays under 1 just above the plasmon, is looked for only where the plasmon lies under 5 eV.", "At 633 nm, depending on the polarisation, it reflects 74% along a, 67% along b and 75% along c, a contrast of 7 points by the unrounded values.", "Between 0.5 and 5 eV, a small sphere of it in water absorbs with its most prominent peak at 4.92 eV, where its cross-section for each volume is 184 μm² per μm³ and ε is −3.7 + 2.3i for the polarisation that absorbs most. The sphere's plasmon needs ε₁ near −3.5 and a small ε₂."]}, "run_times": {"this_property": ["r²SCAN single point with independent-particle optics (8 atoms, 375 k-points, 107 bands, k·p interpolation between the k-points): 93 s on 4 vCPUs (AMD EPYC)."]}}